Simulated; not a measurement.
{"formula": "TbHo3S6", "space_group": "P2_1/m", "property": "self-trapping of a carrier as a small polaron", "of": {"carrier": "electron"}, "method": {"name": "r²SCAN supercell at one k-point, searched from several distortions in PBEsol, with the carrier's self-interaction avoided by taking its energy from an orbital of the distorted, neutral cell and its forces from a run with a twentieth of it", "program": "VASP 6.6.1, with our DFT code for the permittivities", "known_error": "In 34 cases in oxides and halides, of which only three were free holes, it agreed with measurement on whether a carrier traps itself."}, "notes": ["Only a few of the crystal's bonds and sites were distorted, so a trap elsewhere isn't ruled out.", "The remaining notes are on the crystal's structure and ground state.", "Tb and Ho are calculated as trivalent, with their 4f electrons held in the core, so those moments and levels are left out. Their PAW files are pslibrary's, regenerated with an added f projector that was set by agreement with VASP.", "The gap in r²SCAN is typically 20 to 30% too narrow, by our tests."], "structure": {"cell": {"a": 10.966, "b": 3.925, "c": 11.233, "beta": 108.77}, "sites": [["Tb", "2e", 0.0452, 0.25, 0.1913], ["Ho", "2e", 0.1611, 0.25, 0.5843], ["Ho", "2e", 0.4343, 0.25, 0.3317], ["Ho", "2e", 0.682, 0.25, 0.0032], ["S", "2e", 0.1122, 0.25, 0.9626], ["S", "2e", 0.3973, 0.25, 0.5623], ["S", "2e", 0.4774, 0.25, 0.1127], ["S", "2e", 0.7433, 0.25, 0.7757], ["S", "2e", 0.8077, 0.25, 0.2509], ["S", "2e", 0.9184, 0.25, 0.5975]], "relaxed_in": "r²SCAN", "starting_structure": "a calculated one from the Alexandria database"}, "values": {"trapping_energy_eV": 0.0}, "ground_state": {"method": "r²SCAN", "program": "our DFT code", "energy_above_hull_meV_per_atom": 3, "magnetic_order_without_4f_moments": "none"}, "notes_on_the_results": {"notes": ["The supercell has 60 atoms, and its images lie 11.0 Å apart. In that cell, at one mean-value k-point, away from Γ, VASP relaxed five starting distortions with PBEsol, in which none bound the electron, and then the likeliest of them with r²SCAN. In r²SCAN, at that k-point, the undistorted cell's lowest empty orbital is 49% on Ho, 39% on Tb and 12% on S, counting only what lies within spheres about the atoms, which would miss much of it if it is s-like.", "No self-trapped electron was found. From the likeliest starting structure it spread too far to count as localised in both functionals, even when the forces that it exerts on the atoms were artificially increased. So the trapping energy is given as 0. A large polaron, wider than the cell, isn't ruled out.", "A starting distortion around a single atom was calculated for Ho and Tb, and for no other element. The 4f shell of Ho and Tb is frozen, so the electron can't go into it here. If it does in the real crystal, it is trapped more deeply."]}, "run_times": {"this_property": ["Our DFT code, r²SCAN single point (20 atoms, 24 k-points): 16 s on 4 vCPUs (Intel Xeon).", "Our DFT code, r²SCAN DFPT Γ-point phonons, permittivity and Born charges with their ground state (20 atoms, 48 k-points, 336-point k-mesh for the field's response in a reduced basis): 26 min on 16 vCPUs (Intel Xeon)."]}}